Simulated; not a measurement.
{"formula": "NbMnSb", "space_group": "F-43m", "property": "magnetic moments under pressure", "method": {"name": "r²SCAN, from cells of slightly less and more volume with the shape and atoms relaxed, at 0 K", "program": "dft", "known_error": "In our tests of r²SCAN on three strongly magnetic metals, the net moment's fall with pressure was within 12% of the measured one in two of them, but three times too small in YFe₂, and in 29 crystals whose d ln m/d ln V was 1 or more, another meta-GGA found no magnetic order in half, and typically differed by a factor of two in the rest."}, "notes": ["r²SCAN can give V, Cr or Mn moments that are too large, or that the real metal lacks, and may then make it far too soft. In one test, on ten metals in which a third or more of the atoms were of those elements and had at least 1 μB, three bulk moduli were 24 to 43% below the measured ones, and the rest within 18%.", "The values leave out spin–orbit coupling.", "The remaining notes are on the crystal's structure and ground state.", "r²SCAN can give a metal moments that are too large, or that the real one lacks, and can choose the wrong order."], "structure": {"cell": {"a": 6.082}, "sites": [["Nb", "4a", 0, 0, 0], ["Mn", "4c", 0.25, 0.25, 0.25], ["Sb", "4b", 0.5, 0.5, 0.5]], "relaxed_in": "r²SCAN", "starting_structure": "a calculated one from the Open Quantum Materials Database"}, "values": {"log_moment_slope_with_log_volume": 3.39, "hydrostatic_bulk_modulus_GPa": 109}, "ground_state": {"method": "r²SCAN", "program": "dft", "energy_above_hull_meV_per_atom": 121, "magnetic_order": "ferrimagnetic"}, "notes_on_the_results": {"notes": ["With 2% less and more volume (steps of 0.02 in ln V), and the shape and atoms relaxed, in the same magnetic order, the pressure changes by +2.34 and −2.03 GPa, which is a bulk modulus of 109 GPa.", "The integral of the spin density's size, which is 1.19 μB per atom, changes by −6.62% when squeezed and by +6.93% when stretched, so d ln m/d ln V is 3.39. The net moment doesn't change."]}, "run_times": {"this_property": ["r²SCAN relaxation in a fixed cell, 3 runs (3 atoms, 16×16×16 k-mesh, spin-polarised, 1 step): 6 to 8 s each on 16 vCPUs (Intel Xeon), summing to 21 s."]}}